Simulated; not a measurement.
{"formula": "CaTmAgTe3", "space_group": "P2_1/m", "property": "refractive index and optical absorption", "method": {"name": "r²SCAN+rVV10 by independent particles, moved to HSE06's gap, without excitons, local fields, phonons or spin–orbit coupling", "program": "our DFT code", "known_error": "We have no test with 4f electrons held in the core, and in our tests on 54 other crystals with direct gaps over 1.2 eV, it missed the refractive index measured below the gap by 3% on average."}, "notes": ["If p, d or f levels of Te form a band edge, spin–orbit coupling mixes them, which can brighten a weak or forbidden transition, though not one that parity forbids, and can shrink the spread between polarisations. The 4f electrons of Tm are held in the core, so every transition from or to them is missing, and the real crystal can absorb light below these onsets.", "The onsets share the error of HSE06's gap. In our tests on 80 compounds of Cu or Ag, HSE06 missed the measured gap by 0.35 eV on average, and was usually too narrow.", "Coordinates of k are in the reciprocal axes of the conventional cell.", "The remaining notes are on the crystal's structure and ground state.", "Tm is calculated as trivalent, with its 4f electrons held in the core, so their moment and levels are left out. Its PAW file is pslibrary's, regenerated with an added f projector that was set by agreement with VASP.", "Tm's empty 4f level may really lie below the conduction band, and narrow the gap.", "r²SCAN+rVV10 puts Cu's and Ag's filled d levels too high, so such a compound's gap is typically 0.6 to 1.1 eV too narrow, and can close.", "With spin–orbit coupling a gap in r²SCAN+rVV10 is usually too narrow, so it needn't be nearer the real one than the gap without.", "The ground state's values with spin–orbit coupling are our DFT code's without it, plus the changes that VASP finds in r²SCAN, since our DFT code can't add it with our PAW files that hold 4f electrons in the core."], "caution": "Some of these results are doubtful; see the notes after them.", "values": {"refractive_index_at_long_wavelengths": 2.9, "electronic_permittivity": 8.41, "refractive_index_at_589_nm": 3.34, "refractive_index_at_589_nm_by_polarisation": {"nearly perpendicular to the ab plane": 3.24, "along b": 3.35, "at 6° from a": 3.42}, "birefringence_at_long_wavelengths": 0.065, "birefringence_at_589_nm": 0.185, "abbe_number": null, "onset_of_direct_absorption_at_1_per_μm_eV": 1.78, "onset_above_band_gap_eV": 0.6, "onset_of_direct_absorption_at_10_per_μm_eV": 2.75, "direct_absorption_at_589_nm_per_μm": 1.9, "efficiency_of_an_ideal_solar_cell_0.5_μm_thick_by_direct_absorption_percent": 18.6}, "structure": {"cell": {"a": 8.363, "b": 4.262, "c": 10.077, "beta": 103.76}, "sites": [["Ag", "2e", 0.0833, 0.25, 0.0837], ["Ca", "2e", 0.212, 0.25, 0.7746], ["Tm", "2e", 0.6817, 0.25, 0.6708], ["Te", "2e", 0.0731, 0.25, 0.3575], ["Te", "2e", 0.5813, 0.25, 0.3551], ["Te", "2e", 0.7178, 0.25, 0.9768]], "relaxed_in": "r²SCAN+rVV10", "starting_structure": "a calculated one from the Alexandria database"}, "ground_state": {"method": "r²SCAN+rVV10", "program": "our DFT code", "energy_above_hull_meV_per_atom": 5, "magnetic_order_without_4f_moments": "none"}, "notes_on_the_results": {"notes": ["Every transition is moved up by 0.36 eV, which makes the least direct gap 1.30 eV, as in HSE06. The band gap in HSE06 is 1.18 eV, and without phonons nothing is absorbed between the two.", "The transition across r²SCAN+rVV10's least direct gap, at a point near k = (0.01, 0, 0.33), is weak: its Kane energy 2|p|²/m is 0.07 eV, as a mean over polarisations. The first transition at that point whose mean Kane energy is 1 eV or more lies 0.96 eV higher.", "Direct absorption that is under 1 per μm, but can still matter in a thick piece, begins at the least direct gap of 1.30 eV.", "Some polarisation reaches 1 per μm at 1.51 eV, and at 2.26 eV all of them do, a spread of 0.75 eV. The first polarisation lies along b and the last at 5° from c, 90° apart.", "Up to 8 eV, the mean ε₂, smoothed by 0.1 eV, has a peak of 14 at 3.6 eV.", "Light of 589 nm lies above the direct gap, so the index there is the real part of a complex one, which we haven't tested and which can change fast with the wavelength. The mean index rises by 0.3748 from 656 to 486 nm, for an Abbe number of 6.2, which doesn't count, since the crystal absorbs at or near those wavelengths.", "Sunlight (AM1.5G) offers 40.9 mA/cm² above the band gap of 1.18 eV, of which a film 500 nm thick on a mirror, with no reflection at its front, absorbs 23.2 by direct transitions. With only the radiative loss of a perfect absorber with that gap, a film's efficiency would be 18.6%.", "Spin–orbit coupling, which is left out, narrows the least direct gap by an estimated 0.11 eV, and may move the onsets by as much.", "The remaining notes are on the crystal's structure and ground state.", "The ground state's band edges weren't searched for again with spin–orbit coupling, so its gap with that may be too wide."]}, "run_times": {"this_property": ["Our DFT code, HSE06 single point with band energies (12 atoms, 48 k-points, bands at 3 k-points): 2.5 min on 16 vCPUs (AMD EPYC).", "Our DFT code, HSE06 single point (12 atoms, 48 k-points): 4.6 min on 16 vCPUs (Intel Xeon).", "Our DFT code, r²SCAN+rVV10 single point with independent-particle optics (12 atoms, 96 k-points, 48-point k-mesh for the optics, 170 bands, k·p interpolation between the k-points): 50 s on 16 vCPUs (Intel Xeon).", "Our DFT code, r²SCAN+rVV10 single point with independent-particle optics (12 atoms, 96 k-points, 1 k-point for the optics, 40 empty bands): 29 s on 16 vCPUs (Intel Xeon).", "Together these used 2.2 vCPU-hours."]}}